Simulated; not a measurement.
{"fragment": "SiH3", "formula": "SiH3", "covered_by": "Cl*, 6 in the cell, or 5.9 a nm²", "face": "Ru(0001)", "about": "Part of a network of reactions for the thermal atomic layer deposition of Ru on itself. The slab was cut from the crystal at rev-vdW-DF2's lattice (a = 2.711, c = 4.276 Å), and is 6.4 Å thick, with its lowest 50% of atoms held. In rev-vdW-DF2's tests of this slab with Cl, CO and an adatom, a finer k-mesh than the energies' moved an energy of adsorption by up to 0.01 eV (0.5%), a wider cell (where the site was the same) by 0.01 eV (0.6%), and more held layers by 0.07 eV (3.3%), where the percentages are of those energies' mean size.", "method": "Plane-wave PAW DFT in our DFT code. rev-vdW-DF2 made the structures and vibrations, from starts that learned potentials proposed, and r²SCAN+rVV10, optB88-vdW and RPBE are single points on those structures. optB88-vdW is close kin to rev-vdW-DF2, so their agreement shows little. RPBE has no dispersion, so it binds large fragments too weakly, to the slab and to each other. A star marks what is adsorbed. Energies are electronic, with no zero-point energy unless they say so. PET-MAD ran with D3 dispersion. The slab is Ru64, with its lowest 32 atoms held, in a cell of 1.02 nm² by 22.5 Å, with a dipole correction. Its k-mesh is 2×2 shifted for structures and 3×3 shifted for energies, which are extrapolated from a Gaussian smearing of 0.2 eV. Each energy had a search for lower electronic states. rev-vdW-DF2's also tested for a magnet, and the other methods have spin only where it found one. In a bond or a structure the slab's atoms are marked (s) and the layer's (l), and z is from the slab's highest atom under the layer alone. Atoms count as bonded within 1.22 times the sum of their covalent radii plus 0.1 Å, and hollows of different stacking aren't told apart. Wavenumbers are with the slab held still, so by the reduced mass the stretch of a bond to one of its atoms is too low, by up to about half where that atom is much the lighter. The layer is held still too, so the stretch of a heavy atom's bond to one of its light atoms can be several times too low. The layer's copies are spectators, and whatever the equation names is added to them. Every structure has that same count, which stay whole on the slab but are arranged anew, and its energy is taken against the layer alone, as its own search arranged it, which needn't be the lowest way. What is added can squeeze the spectators into the rest of a small cell, which can cost more than on a wide face at this coverage. Only a metal atom that is added, bare or in a complex, may bond to spectators, and not if one of its ligands is their like. Any other bond to one counts as another species, and so as another step. Whether such a layer would form, or last at a process's temperature, isn't tested here.", "the_layer_alone_in_rev-vdW-DF2": {"copies_by_their_bonds": {"Cl to 3 Ru": 4, "Cl to 2 Ru": 2}}, "known_errors": ["Against 9 binding energies of H, O and small molecules on Ru, Rh and Ir, derived from measurements, the mean absolute error was 0.33 eV (29% of the mean size) in rev-vdW-DF2, 0.49 (43%) in r²SCAN+rVV10, 0.33 (29%) in optB88-vdW and 0.29 (25%) in RPBE. In rev-vdW-DF2, all of them were too strong. RPBE's error is mostly that of NH₃ and two alkanes, which it binds too weakly or not at all. In rev-vdW-DF2, 7 differences between them of over 0.2 eV (0.61 on average) were 25% off, and 100% had the right sign. So rev-vdW-DF2 missed our pass mark (0.2 eV and 25%, with differences under 50% off and 85% right in sign). Trends between faces are barely tested. No measured case had a halogen, a precursor or a large ligand, or was on Mo or a compound.", "That check is of clean faces. Among spectators only two values were checked, water's binding among O on Ru and CO's barrier to burning among O on Rh (with 0.44 of a layer, against the measured 0.5), and the mean absolute error was 0.18 eV (20% of the mean size) in rev-vdW-DF2, 0.33 (37%) in r²SCAN+rVV10, 0.18 (21%) in optB88-vdW and 0.27 (30%) in RPBE. These are too few for a pass.", "A lower arrangement may exist. A fragment that is no step's reactant has seldom had such a start.", "Of 161 random states and tops on covered faces, a search twice as long from another seed found one lower by over 0.1 eV for 29 (18%), by 1.12 eV at most, and only a higher one for 25. It found one for 1 of the 2 that had none.", "In 14 random cases with no spin in the narrower cells, VASP's r²SCAN+rVV10 gave the saddles' heights over their two ends within 0.008 eV of this program's on average (1.0% of their mean size), and 0.04 eV at worst."], "search": "The learned potential PET-MAD relaxed 72 starts, and then 32 changes to the lowest. Some were set aside, as it bonded to a spectator (16 starts); it broke up (1 start). Another learned potential relaxed the lowest again. DFT relaxed 3 of the proposed structures.", "reaction": "SiH4(g) → SiH3* + 0.5 H2(g)", "its_energy_eV": {"covered": {"rev-vdW-DF2": -1.75, "r²SCAN+rVV10": -2.0, "optB88-vdW": -1.61, "RPBE": -1.02, "range": "0.98 eV, 61% of their mean size (0.39 eV without RPBE)", "signs": "agree"}, "clean": {"rev-vdW-DF2": -2.6, "r²SCAN+rVV10": -2.98, "optB88-vdW": -2.37, "RPBE": -1.96}}, "rise_from_the_clean_face_eV": {"rev-vdW-DF2": 0.85, "r²SCAN+rVV10": 0.98, "optB88-vdW": 0.76, "RPBE": 0.93, "range": "0.22 eV, 25% of their mean size (0.22 eV without RPBE)", "signs": "agree"}, "in_rev-vdW-DF2": {"bonded": "Si to 3 Ru; H to 1 Ru (×2)", "bonded_on_the_clean_face": "Si to 3 Ru; H to 1 Ru (×2)", "bonds_to_the_slab_Å": {"Si1–Ru(s)": [2.35, 2.36, 2.38], "H2–Ru(s)": [1.7], "H4–Ru(s)": [1.7]}, "own_bonds_Å": {"Si1–H2": 1.81, "Si1–H3": 1.49, "Si1–H4": 1.8}, "bader_charge_e": 0.36, "bader_charges_e": {"Si1": 1.59, "H2": -0.31, "H3": -0.6, "H4": -0.33}, "work_function_eV": {"the_layer_alone": 5.26, "with_it": 5.29}, "wavenumbers_cm-1": "216 220 347 429 460 529 573 781 820 1698 1702 2164", "to_the_nearest_spectators_Å": ["H4–Cl(l) 3.01", "H2–Cl(l) 3.25", "Si1–Cl(l) 3.36"], "structure_Å": "Si1 0.00 0.00 1.77; H2 -1.63 -0.80 1.71; H3 0.15 -0.09 3.25; H4 -0.01 1.80 1.73; Ru(s) -1.36 -0.83 0.04; Ru(s) 0.07 1.61 0.04; Ru(s) 1.48 -0.84 0.10; Cl(l) -2.65 3.24 1.94; Cl(l) -4.65 0.34 2.04; Cl(l) 2.90 -1.68 1.92"}, "run_times": ["a search for a fragment's layers with the learned potential PET-MAD (77 atoms): 969 s on 16 vCPUs (AMD EPYC).", "anneals by molecular dynamics, and relaxations with a learned potential, and not DFT (70 atoms): 92 s on one shared H100.", "relaxations with a learned potential, and not DFT, 2 runs (70 to 74 atoms): 1 to 2 s each on one shared H100.", "rev-vdW-DF2 relaxation of a slab in our DFT code, 7 runs (70 to 74 atoms): 33 to 213 s each on 16 vCPUs (AMD EPYC, Intel Xeon).", "rev-vdW-DF2 single point on a slab in our DFT code, with a search for lower electronic states, 3 runs (70 to 74 atoms): 41 to 269 s each on 16 vCPUs (AMD EPYC, Intel Xeon).", "a search for a fragment's poses with the learned potential PET-MAD (68 atoms): 102 s on 16 vCPUs (AMD EPYC).", "a search for a fragment's poses among spectators with the learned potential PET-MAD (74 atoms): 217 s on 16 vCPUs (AMD EPYC).", "r²SCAN+rVV10 single point on a slab in our DFT code, with a search for lower electronic states, 2 runs (70 to 74 atoms): 159 to 335 s each on 16 vCPUs (Intel Xeon).", "optB88-vdW single point on a slab in our DFT code, with a search for lower electronic states, 2 runs (70 to 74 atoms): 43 to 80 s each on 16 vCPUs (AMD EPYC, Intel Xeon).", "RPBE single point on a slab in our DFT code, with a search for lower electronic states, 2 runs (70 to 74 atoms): 26 to 53 s each on 16 vCPUs (AMD EPYC).", "rev-vdW-DF2 force constants of an adsorbate by finite differences in our DFT code (74 atoms): 361 s on 16 vCPUs (AMD EPYC)."]}